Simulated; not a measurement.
{"formula": "LaAs", "space_group": "Fm-3m", "property": "shifts of the vibrations at Γ with pressure", "method": {"name": "harmonic modes at Γ, from force constants by displacements in r²SCAN+rVV10, in cells with 2% less and more volume, with the shape and atoms relaxed", "program": "The DFT code, with our own scripts for the modes and their slopes", "known_error": "In our only test on a metal, Sb, the slope was nearly twice the measured one, while in 14 insulators without moments, half of 62 measured slopes, all under 10 cm⁻¹ per GPa, were met within 0.4."}, "notes": ["A Grüneisen parameter is −d ln ν/d ln V, and a slope is that times the frequency over the bulk modulus, both at zero pressure and 0 K.", "In our tests, two codes' Grüneisen parameters differed by up to 0.15 for lines above 170 cm⁻¹, and mostly by up to 0.4 for those from 90 to 150, and none under 90 was compared. For a line near 90 cm⁻¹ that pressure softens fast, they were −5.9 and −4.4.", "In our tests on 20 non-magnetic metals in r²SCAN, 1.5 times the k-points along each axis changed the highest line's Grüneisen parameter by 3% or less in 18, and by 10 and 14% in the other two.", "The k-points can move a metal's low modes far: in our tests a denser mesh raised one by half in one metal, and made a large imaginary one real in another."], "caution": "Some of these results are doubtful; see the notes after them.", "structure": {"cell": {"a": 6.176}, "sites": [["La", "4a", 0, 0, 0], ["As", "4b", 0.5, 0.5, 0.5]], "relaxed_in": "r²SCAN+rVV10", "starting_structure": "a measured one from the Crystallography Open Database"}, "values": {"highest_mode_slope_cm-1_per_GPa": 3.5, "highest_mode_gruneisen_parameter": 2.0, "least_gruneisen_parameter_of_modes_from_50_cm-1": 2.0, "modes": [{"frequency_cm-1": 124, "symmetry": "T1u", "allowed_in": "infrared", "gruneisen_parameter": 2.0, "slope_cm-1_per_GPa": 3.5, "kinetic_energy_and_motion": "As 65%, La 35%"}], "bulk_modulus_GPa": 72}, "measured": ["Measured: bulk modulus 92 GPa."], "ground_state": {"method": "r²SCAN+rVV10", "program": "dft", "energy_above_hull_meV_per_atom": 0, "magnetic_order": "none"}, "notes_on_the_results": {"notes": ["If it's really a metal, free electrons largely hide the infrared lines.", "A separate calculation of its harmonic spectrum, by frozen waves, found no imaginary mode at its own wavevectors.", "The remaining notes are on the crystal's structure and ground state.", "The ground state's bands, in r²SCAN+rVV10, touch or overlap only slightly, and that functional can close a real gap."]}, "run_times": {"this_property": ["r²SCAN+rVV10 relaxation in a fixed cell, 3 runs (2 atoms, 15×15×15 k-mesh, 1 step): 9 to 10 s each on 4 vCPUs (AMD EPYC), summing to 28 s.", "r²SCAN+rVV10 finite-difference Γ-point phonons with their ground state, 3 runs (2 atoms, 15×15×15 k-mesh): 16 to 17 s each on 16 vCPUs (AMD EPYC), summing to 50 s.", "Together these used 15 vCPU-minutes."]}}